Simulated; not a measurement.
{"formula": "AgBi2PuO8", "space_group": "C2/m", "property": "electric field gradients and quadrupole couplings", "method": {"name": "r²SCAN", "program": "dft", "known_error": "In our tests on 74 crystals, none a known magnet or with a U, 83 quadrupole couplings lay typically 10% from the measured ones, but small ones can be far off, and in four salts with nearly degenerate d orbitals Fe's Mössbauer splittings were mostly 1.6 to 3 times too large."}, "notes": ["The gradients are for atoms at rest. Vzz is the tensor's principal value of largest size. A coupling is the size of eQVzz/h, for the isotope's tabulated quadrupole moment Q (Stone, IAEA, INDC(NDS)-0833, 2021, and for Bi arXiv:2503.19488). A site's number counts its element's sites in the structure's order. The gradients are calculated with harder PAW data than usual, which can change the gradients at elements other than Bi by about a tenth.", "Spin–orbit coupling is left out, which can move the gradients at and beside Bi and Pu. In our tests it moved some heavy elements' by next to nothing, and Bi's in Bi₂Se₃ by over half.", "The gradients are those of the magnetic state, whose order, uneven filling of the orbitals or slight distortion can give a site a gradient or an asymmetry that the structure's symmetry forbids. Where it makes a site's atoms differ, the largest is given. An NQR line leaves out the hyperfine field of that order, which would split it.", "The remaining notes are on the crystal's structure and ground state.", "A partly filled 5f shell has several states in r²SCAN, and a calculation can end in one that is up to 0.1 eV per atom above the lowest, with another gap and another ranking of the magnetic orders.", "r²SCAN puts the filled 5f levels of plutonium too high and the empty ones too low, which can close a gap.", "Without a U, r²SCAN can turn an insulating oxide or halide with moments into a metal.", "r²SCAN can give a metal moments that are too large, or that the real one lacks, and can choose the wrong order."], "caution": "Some of these results are doubtful; see the notes after them.", "structure": {"cell": {"a": 7.432, "b": 6.912, "c": 7.195, "beta": 94.03}, "sites": [["Ag", "2a", 0, 0, 0], ["Bi", "4i", 0.4556, 0, 0.2343], ["Pu", "2c", 0, 0, 0.5], ["O", "4g", 0, 0.2948, 0], ["O", "4h", 0, 0.284, 0.5], ["O", "4i", 0.1626, 0, 0.2384], ["O", "4i", 0.1987, 0, 0.6642]], "relaxed_in": "r²SCAN", "starting_structure": "a calculated one from the Alexandria database"}, "values": {"sites": {"Ag": {"Vzz_1e21_V_per_m2": -2.99, "asymmetry": 0.94}, "Bi": {"Vzz_1e21_V_per_m2": 15.6, "asymmetry": 1.0, "isotope": "209Bi", "quadrupole_coupling_size_MHz": 160, "highest_NQR_line_MHz": 24.3}, "Pu": {"Vzz_1e21_V_per_m2": null}, "O1": {"Vzz_1e21_V_per_m2": -10.7, "asymmetry": 0.88, "isotope": "17O", "quadrupole_coupling_size_MHz": 6.6, "highest_NQR_line_MHz": 1.78}, "O2": {"Vzz_1e21_V_per_m2": -5.3, "asymmetry": 0.55, "isotope": "17O", "quadrupole_coupling_size_MHz": 3.28, "highest_NQR_line_MHz": 0.935}, "O3": {"Vzz_1e21_V_per_m2": 10.3, "asymmetry": 0.95, "isotope": "17O", "quadrupole_coupling_size_MHz": 6.36, "highest_NQR_line_MHz": 1.7}, "O4": {"Vzz_1e21_V_per_m2": 5.53, "asymmetry": 0.57, "isotope": "17O", "quadrupole_coupling_size_MHz": 3.43, "highest_NQR_line_MHz": 0.973}}}, "ground_state": {"method": "r²SCAN", "program": "dft", "energy_above_hull_meV_per_atom": 74, "magnetic_order": "antiferromagnetic", "kind_of_order_is_decided_in_this_method": false}, "notes_on_the_results": {"notes": ["In 10²¹ V/m², Vzz comes out as +103 (asymmetry 0.20) at Pu. That isn't given as a value, since the f shell may be partly filled, and this calculation can't be relied on for which of its orbitals are filled.", "By Löwdin's projections, Bi's p orbital along the axis of Vzz holds 0.47 electrons, and the two across it 0.52 each on average. These counts move charge from anions to cations, so they compare only between sites with like neighbours, and to about 0.03 electron. In our tests an imbalance of under 0.2 electron followed the gradient poorly.", "At Ag, O1, O2, O3 and O4, a coarser mesh of k-points may change the gradient by up to a quarter, or by 0.04 × 10²¹ V/m² where it is small.", "Where the asymmetry is near 1, Vzz's sign and axis say little.", "The remaining notes are on the crystal's structure and ground state.", "The ground state's moments on plutonium are the spins alone, without the orbital moments that spin–orbit coupling brings. The real moments on plutonium, and their order, may be quite different, or they may vanish.", "The magnetic order is undecided, since the lowest states are too close to rank with confidence."]}, "run_times": {"this_property": ["r²SCAN single point with electric field gradients (24 atoms, 560 k-points, spin-polarised, 800 eV cutoff): 12 min on 32 vCPUs (Intel Xeon).", "r²SCAN single point with electric field gradients (24 atoms, 240 k-points, spin-polarised, 800 eV cutoff): 9.7 min on 16 vCPUs (Intel Xeon).", "r²SCAN single point (24 atoms, 256 k-points, spin-polarised): 7.1 min on 16 vCPUs (Intel Xeon).", "Together these used 11 vCPU-hours."]}}